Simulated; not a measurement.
{"formula": "Ru2TiSi", "space_group": "Fm-3m", "property": "an error bar on a formation energy", "method": {"name": "BEEF-vdW's ensemble, starting from the crystal as relaxed in r²SCAN", "program": "VASP 6.6.1", "settings": {"compare": "elements"}, "run_in": "BEEF-vdW", "as_run": ["Energies in BEEF-vdW, by VASP. Each spread is one standard deviation over its ensemble of functionals, with the structures and densities held.", "The crystal was relaxed again in BEEF-vdW, without spin, as its ground state had no moments, and its volume grew by 2.2%."], "by_quantity": ["formation energy: BEEF-vdW, with its ensemble's spread"], "in_general": "The crystal, its elements and competing phases are relaxed in BEEF-vdW, which has an ensemble of variants (Wellendorff et al., 2012). All variants are GGAs with the same dispersion, so their spread misses shared errors. Of our 124 nonmagnetic compounds, 65% had a measured enthalpy within one spread. BEEF-vdW's formation enthalpies averaged 0.18 eV per atom too shallow for insulators, 0.12 for carbides, nitrides and borides, and about right for intermetallics. VASP gives the energies, their parts, forces and stresses, and ASE makes the ensemble's members from the parts. Our own scripts step the structures to their minima, take differences between phases, and work out the members' spread and shares."}, "notes": ["Energies in BEEF-vdW, by VASP. Each spread is one standard deviation over its ensemble of functionals, with the structures and densities held.", "It wasn't set against any competing phase."], "values": {"formation_energy_in_BEEF-vdW_in_eV_per_atom": -0.882, "spread_of_the_formation_energy_over_BEEF-vdW's_ensemble_in_eV_per_atom": 0.102}, "structure": {"cell": {"a": 5.96}, "sites": [["Ru", "8c", 0.25, 0.25, 0.25], ["Ti", "4a", 0, 0, 0], ["Si", "4b", 0.5, 0.5, 0.5]], "relaxed_in": "r²SCAN", "starting_structure": "a calculated one from the Materials Cloud three-dimensional crystals database, as copied in the data set Massive Atomic Diversity"}, "notes_on_the_results": {"notes": ["The crystal was relaxed again in BEEF-vdW, without spin, as its ground state had no moments, and its volume grew by 2.2%.", "Formation energy: −0.882 eV per atom, with a spread of 0.102, from hcp Ru (space group P6_3/mmc), hcp Ti (space group P6_3/mmc) and Si (space group Fd-3m)."], "on_the_method": {"uncertainty_of_the_calculation": {"formation energy": "0.1 eV per atom"}}}, "run_times": {"this_calculation": ["VASP, BEEF-vdW single point (4 atoms, 5×5×5 k-mesh, light settings): 13 s on 16 vCPUs (Intel Xeon).", "The learned potential PET-OMat, finite-difference Hessian to precondition DFT's relaxation, 3 runs (4 atoms): 5 to 10 s each on 4 vCPUs (AMD EPYC), summing to 21 s.", "VASP, BEEF-vdW relaxation, 3 runs (4 atoms, 3 steps): from 35 s (6×6×6 k-mesh) to 76 s (2,000 k-points) on 16 vCPUs (Intel Xeon), summing to 2.6 min.", "VASP, BEEF-vdW single point with its error ensemble, 4 runs: from 25 s (2 atoms, 8×8×8 k-mesh) to 33 s (4 atoms, 2,000 k-points) on 16 vCPUs, summing to 1.9 min.", "Together these used 77 vCPU-minutes."]}}